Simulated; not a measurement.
{"formula": "RbSnSe2S", "space_group": "P-1", "property": "band gap under pressure", "method": {"name": "r²SCAN+rVV10, from cells of slightly less and more volume with the shape and atoms relaxed, at 0 K", "program": "dft", "known_error": "In our tests of r²SCAN on nine mostly stiff crystals without moments, the gap's dE/d ln V was on average 1.0 eV from the measured one and its dE/dP 7 meV per GPa, though a soft crystal's error per GPa can be many times that."}, "notes": ["The slopes leave out spin–orbit coupling, which can change them.", "The remaining notes are on the crystal's structure and ground state.", "The gap in r²SCAN+rVV10 is typically 20 to 30% too narrow, by our tests."], "structure": {"cell": {"a": 6.879, "b": 6.612, "c": 8.004, "alpha": 93.5, "beta": 115.84, "gamma": 109.03}, "sites": [["Rb", "2i", 0.2483, 0.1803, 0.3806], ["Sn", "2i", 0.2216, 0.5214, 0.93], ["Se", "2i", 0.1874, 0.6366, 0.6155], ["Se", "2i", 0.3236, 0.1854, 0.9421], ["S", "2i", 0.2264, 0.6768, 0.2157]], "relaxed_in": "r²SCAN+rVV10", "starting_structure": "a calculated one from the Open Quantum Materials Database"}, "values": {"gap_slope_with_pressure_meV_per_GPa": -115, "gap_slope_with_log_volume_eV": 1.72, "least_direct_gap_slope_with_log_volume_eV": 1.15, "hydrostatic_bulk_modulus_GPa": 15.0}, "ground_state": {"method": "r²SCAN+rVV10", "program": "dft", "energy_above_hull_meV_per_atom": 2, "band_gap_eV": 1.21, "band_gap_with_spin_orbit_eV": 1.21, "magnetic_order": "none"}, "notes_on_the_results": {"notes": ["With 2% less and more volume (steps of 0.02 in ln V), and the shape and atoms relaxed, the pressure changes by +0.34 and −0.26 GPa, which is a bulk modulus of 15.0 GPa. Each 1% of volume changes a by 0.14%, b by 0.85% and c by −0.02%, and the angles too.", "The r²SCAN+rVV10 gap changes by −32 meV when squeezed and by +37 meV when stretched, so dE/d ln V is 1.72 eV and dE/dP is −114.8 meV per GPa.", "The least direct gap changes by −20 meV when squeezed and by +26 meV when stretched, so its dE/d ln V is 1.15 eV and its dE/dP is −76.6 meV per GPa."]}, "run_times": {"this_property": ["r²SCAN+rVV10 relaxation in a fixed cell, 11 runs (10 atoms, 144 k-points): from 15 s to 41 s (both of those: 5 steps) on 16 vCPUs, summing to 4.7 min.", "r²SCAN+rVV10 single point with band energies, 3 runs (10 atoms, 36 k-points, bands at 71 k-points): 13 to 14 s each on 16 vCPUs (Intel Xeon), summing to 40 s.", "Together these used 86 vCPU-minutes."]}}